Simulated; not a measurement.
{"defect": "Sn in place of In", "place": "1.8 Å into the amorphous In₃GaZn₂O₈ from interface 2, amorphous In₃GaZn₂O₈ over amorphous HfO₂", "stack": "amorphous HfO₂ on amorphous In₃GaZn₂O₈", "series": ["Sn on the In site of amorphous In₃GaZn₂O₈ in a stack of amorphous HfO₂ on amorphous In₃GaZn₂O₈, by its depth at interface 2, amorphous In₃GaZn₂O₈ over amorphous HfO₂"], "model": "The clean cell has 260 atoms and is 11.0 × 11.0 Å in the plane. It repeats 14 Å of amorphous In₃GaZn₂O₈ and 12 Å of amorphous HfO₂, with no vacuum. The periodic stack has 14 Å of amorphous In₃GaZn₂O₈ and 12 Å of amorphous HfO₂, with two abrupt interfaces and no hydrogen. Both glasses were melted and quenched together, with walls to keep their cations from mixing, on the learned potential NEP89, and then annealed on the learned potential PET-MAD, while a restraint kept the layers from polarising along the normal. This one was chosen from 8 that r²SCAN relaxed, by their energies, gaps, built-in fields and odd coordinations. It was quenched as InGaZnO₄, and In then replaced half of the Ga, evenly in depth and on the sites with more neighbours. r²SCAN aged it by keeping whichever of 812 local disturbances lowered it, and relaxed its atoms and its period at a fixed area. The glass rearranged on that replacement, with atoms moving by up to 2.3 Å, so a site may have other neighbours than in the InGaZnO₄ stack. The disorder of so small a cell leaves a built-in field of about 0.4 V/nm in the amorphous In₃GaZn₂O₈, in r²SCAN. It is one model of many possible local structures.", "method": "Plane-wave PAW DFT in our DFT code, with waves that fade out about a cutoff of 510 eV and end at 561, the one k-point (¼, ¼, ¼) and 0.01 eV of Gaussian smearing. The meta-GGA r²SCAN and the screened hybrid HSE06 each relaxed all the atoms, at a fixed lattice. The learned potential PET-MAD, which knows no charge, relaxed 46 starts near this site and proposed 12 forms. Rough neutral single points, and then the relaxed states' orbitals, suggested which charges could be stable with the Fermi level between about -0.2 and 3.9 eV on HSE06's scale below. No charge past ±4 was tried, nor past ±2 in a cell that differs from the clean one only by an O atom or an added H. r²SCAN relaxed the likeliest forms, and some that were built by rule, with the charge +1 or 0. In each charge that it held, it also relaxed any new form among the lowest two that another learned potential found from those forms and 32 or more distortions. That search had two rounds, whose starts and forms are counted together, repeats included. The second had more and other distortions, and handed up to twice as many forms to r²SCAN. HSE06 relaxed the lowest of them and further starts, with the charge +1 or 0. Each charge's lowest state was then solved again, in every functional, with a free spin and a search for lower electronic states. A charge counts only if it stays at the defect. Its periodic images are removed by this study's own solution of Komsa and Pasquarello's model, with a Gaussian charge and a fitted dipole between layers of calculated permittivity, lined up at the far atoms. As a check, HSE06 relaxed each state again in a cell of twice the area, without that search. A layer's band edges are calculated apart, in the same functional on a k-mesh, and lined up by the potential at its inner atoms. They are the bulk material's, and lack a thin layer's confinement, though a monolayer's are those of the lone sheet. A crystal's have r²SCAN's shift from spin–orbit coupling, which nothing else has, and a glass's lie in the tails of its bands. No energy has vibrations or temperature.", "known_errors": "Against 10 measured levels of dangling bonds at Si and SiC under SiO₂, HSE06 was 0.58 eV off on average (28% of the gap). That failed our check, as it did no better between like cases than predicting no change. On Si its +1/0 levels were on average 0.31 eV too low (28%), and its 0/−1 levels 0.13 eV too high (12%). On SiC those of a C adatom over a second-layer C, which may not be the measured centre, were 2.01 eV too high (62%). Against 46 measured levels of main-group defects in bulk crystals, placed in the middle of such stacks' channels, HSE06 gave a value for 43, and was 0.13 eV off on average (7% of the gap). That missed our marks, but beat predicting no change between like cases. Against 24 measured levels of transition metals placed likewise, HSE06 was 0.18 eV off on average (13% of the gap). That passed our check. Against 9 measured levels in insulators, which are less surely assigned, HSE06 gave a value for 7, and was 0.54 eV off on average (8% of the insulator's calculated gap), mostly too low. That missed our marks, but beat predicting no change between like cases. Against 36 measured valence offsets at insulators, HSE06 was 0.73 eV off on average (36% of their size), mostly too low. That missed our marks, but beat predicting no change between like cases. HSE06's isotropic hyperfine couplings were a median of 22% from 9 measured ones. That missed our marks, but beat predicting no change between like cases. A 4×4 k-mesh moved r²SCAN's formation energies of seven defects by up to 0.03 eV (about 1%) in a stack on Si that is 12 Å wide, and a Si vacancy's by 0.18 eV (about 5%) in one of 11 Å. The search for forms had one round unless the method says two, and it can miss a lower one, above all in a glass. After one round, a harder search put some charge over 0.1 eV lower in r²SCAN in 18 of 70 random defects, by 0.55 eV on average (19% of those formation energies) and up to 1.3. After two, a third round did so in 8 of 50 others, by 0.47 eV on average (23% of those formation energies) and up to 1.0. A state with fewer than two unpaired electrons had our DFT code's light search for lower electronic states, and its standard one lowered none of 180 such states. In 139 defects, VASP's r²SCAN levels on the same structures differed by 0.02 eV on average (0.8% of the first layer's HSE06 gap).", "notes": ["None of the other charges that were tried gave HSE06 a deep level in that range. This cell can't show a shallow level."], "conventions": "Edges, levels and orbitals count from each functional's own valence edge of amorphous In₃GaZn₂O₈, where that layer comes nearest to the defect. A formation energy has the Fermi level there, and exchanges atoms with grey Sn and tetragonal In. A solid element has its r²SCAN structure, a dense k-mesh, and no spin unless it's Cr, Mn, Fe, Co or Ni. A hybrid's energy for a metal is a doubtful zero, as the program often warned there of an unstable state, and its search lowered Co and Ni by 0.1 to 0.3 eV an atom. Atoms keep their numbers in the clean stack. The near atoms' places count from the defect's centre, with z across the layers. Each is at its periodic image nearest that, so a bond may cross the cell's edge. An IAO charge is an atom's charge in our DFT code's intrinsic atomic orbitals.", "the_site_in_the_clean_stack_in_HSE06": {"atoms": [{"atom": "In32", "bonds_angstrom": ["O 2.162", "O 2.188", "O 2.206", "O 2.222", "O 2.243", "O 2.289"], "iao_charge": 1.17}]}, "band_edges_eV": {"HSE06": {"amorphous In₃GaZn₂O₈": {"valence": 0.0, "conduction": 2.26}, "amorphous HfO₂": {"valence": -0.03, "conduction": 5.52}}, "HISS": {"amorphous In₃GaZn₂O₈": {"valence": 0.0, "conduction": 3.19}, "amorphous HfO₂": {"valence": -0.04, "conduction": 6.32}}, "TASK": {"amorphous In₃GaZn₂O₈": {"valence": 0.0, "conduction": 2.07}, "amorphous HfO₂": {"valence": -0.22, "conduction": 5.1}}, "r²SCAN": {"amorphous In₃GaZn₂O₈": {"valence": 0.0, "conduction": 1.18}, "amorphous HfO₂": {"valence": -0.14, "conduction": 4.31}}}, "lowest held charges as the Fermi level rises through the gap of amorphous In₃GaZn₂O₈": {"HSE06": ["+1"], "HISS": ["+1"], "TASK": ["+1"], "r²SCAN": ["+1"]}, "charge_states": [{"charge": "+1", "formation_energy_eV": {"HSE06": -2.01, "HISS": -2.35, "r²SCAN": -1.08}, "in_HSE06": {"net_spin_moment_mu_B": 0, "atoms": [{"atom": "Sn261", "bonds_angstrom": {"O70": 2.103, "O93": 2.105, "O230": 2.106, "O231": 2.116, "O192": 2.146, "O75": 2.181, "O233": 2.386}, "iao_charge": 1.71}], "new_bonds_angstrom": {"O70–Sn261": 2.1, "O75–Sn261": 2.18, "O93–Sn261": 2.1, "O192–Sn261": 2.15, "O230–Sn261": 2.11, "O231–Sn261": 2.12, "O233–Sn261": 2.39}, "largest_move_of_a_host_atom_angstrom": {"within 5 Å": 0.14, "beyond": 0.05}, "included_correction_for_periodic_images_eV": 0.06, "near_atoms_angstrom": {"Sn261": [0.0, 0.0, 0.0], "O70": [-0.33, 1.97, 0.66], "O93": [0.55, -0.29, 2.01], "O230": [-2.07, 0.29, -0.27], "O231": [-0.75, -1.97, -0.15], "O192": [-0.26, -0.17, -2.12], "O75": [2.02, 0.83, 0.1], "O233": [1.72, -1.54, -0.61], "Hf152": [0.44, -2.29, -2.12], "Zn50": [-2.4, 2.03, 0.55], "In37": [0.3, 1.73, 2.75], "Hf155": [-2.32, 0.54, -2.36], "Zn44": [-2.72, -2.0, -0.34], "O61": [1.26, 2.23, -2.27], "In31": [3.1, -0.14, -1.53], "In6": [2.9, -0.12, 1.9], "In24": [-0.43, -2.02, 2.89]}}, "change of HSE06's formation energy in a cell of twice the area, eV": -0.05}], "charges_tried_and_not_held": {"HSE06": {"0": "an electron lay in the stack's own empty states, wholly or in part"}, "r²SCAN": {"0": "an electron lay in the stack's own empty states, wholly or in part"}}, "agreement_of_the_functionals": {"formation_energies_of_one_sign": "1 of 1"}, "run_times": ["r²SCAN relaxation in our DFT code (260 atoms): 135 s on 16 vCPUs (AMD EPYC).", "search of the defect's forms with the learned potential PET-MAD, 2 runs (260 atoms): 119 to 201 s each on 16 vCPUs (Intel Xeon).", "r²SCAN single point with a search for lower states in our DFT code (260 atoms): 209 s on 32 vCPUs (AMD EPYC).", "r²SCAN rough single points on the proposed forms in our DFT code, 2 runs (260 atoms): 107 to 286 s each on 16 vCPUs (Intel Xeon 6975P-C).", "r²SCAN relaxation in our DFT code, 7 runs (260 atoms): 16 to 29 s each on one H100.", "relaxations with a learned potential, and not DFT, 2 runs (260 atoms): 8 to 15 s each on one shared H100.", "r²SCAN single point with a search for lower states in our DFT code (260 atoms): 19 s on one H100.", "HSE06 relaxation in our DFT code (260 atoms): 35 s on one H200.", "HSE06 single point with a search for lower states in our DFT code (260 atoms): 1,199 s on 32 vCPUs (AMD EPYC).", "HSE06 relaxation in our DFT code, 4 runs (260 to 520 atoms): 30 to 58 s each on one H100.", "HSE06 single point with a search for lower states in our DFT code (260 atoms): 66 s on one H100.", "HISS single point with a search for lower states in our DFT code (260 atoms): 83 s on one H100.", "HISS single point with a search for lower states in our DFT code (260 atoms): 1,479 s on 32 vCPUs (AMD EPYC).", "TASK single point with a search for lower states in our DFT code (260 atoms): 20 s on one H100.", "TASK single point with a search for lower states in our DFT code (260 atoms): 177 s on 32 vCPUs (AMD EPYC)."]}